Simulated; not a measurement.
{"formula": "SrNb2O6", "space_group": "P2_1/c", "property": "point defect", "of": {"defect": "interstitial Nb"}, "method": {"name": "HSE06 supercell at one k-point, with the atoms held where r²SCAN left them after a search in PBEsol, and corrected for its size", "program": "VASP 6.6.1, with our DFT code for the band gap and the permittivities, and pydefect 0.10.1 for the correction", "known_error": "This sort of defect wasn't checked systematically, but donors' levels deeper than 0.1 eV were 0.3 eV from measured ones on average, and anion vacancies' 0.5 eV."}, "notes": ["Charges from +5 to +1 were calculated, in a supercell of 72 atoms whose images lie 9.5 Å apart. There, at one mean-value k-point, away from Γ, VASP relaxed 13 defect structures with PBEsol, and then, with r²SCAN, the best at each charge that the defect held. A relaxation stops, often at its first step in the second functional, once it is predicted to gain under 4 meV more in the first or 8 meV in the second, and that gain is counted. One that runs out of steps may have up to 50 meV left. The size correction (after Kumagai and Oba) uses a static permittivity of 16 to 51 by axis.", "Each charge's spin was chosen in PBEsol, at a k-point that splits degenerate levels, so a higher one may be the true one. Only its likeliest places were calculated, so a lower one may have been missed. Only the nearest neighbours are listed, so longer bonds may be left out.", "The remaining notes are on the crystal's structure and ground state.", "In a wide-gap oxide of Ti, V, Nb, Ta, Mo or W, the gap in r²SCAN is typically 0 to 15% below the measured edge of absorption, by our tests."], "caution": "Some of these results are doubtful; see the notes after them.", "structure": {"cell": {"a": 7.717, "b": 5.601, "c": 11.046, "beta": 90.32}, "sites": [["Sr", "4e", 0.2499, 0.0352, 0.0391], ["Nb", "4e", 0.0122, 0.5258, 0.144], ["Nb", "4e", 0.4765, 0.0336, 0.3573], ["O", "4e", 0.0336, 0.7187, 0.9743], ["O", "4e", 0.0483, 0.6373, 0.712], ["O", "4e", 0.2486, 0.1408, 0.3711], ["O", "4e", 0.2508, 0.0328, 0.6462], ["O", "4e", 0.4491, 0.6421, 0.7129], ["O", "4e", 0.4668, 0.7195, 0.9743]], "relaxed_in": "r²SCAN", "starting_structure": "a measured one from the Crystallography Open Database"}, "values": {"host_band_gap_eV": 4.53, "stable_charges": [5, 3, 2, 1, 0], "further_charges_may_be_stable": true, "transition_levels": [{"charges": "+5/+3", "above_valence_band_eV": 3.29, "below_conduction_band_eV": 1.25}, {"charges": "+3/+2", "above_valence_band_eV": 3.58, "below_conduction_band_eV": 0.95}, {"charges": "+2/+1", "above_valence_band_eV": 3.73, "below_conduction_band_eV": 0.8}, {"charges": "+1/0", "above_valence_band_eV": null, "below_conduction_band_eV": null}]}, "ground_state": {"method": "r²SCAN", "program": "our DFT code", "energy_above_hull_meV_per_atom": 0, "magnetic_order": "none"}, "notes_on_the_results": {"notes": ["VASP then ran HSE06 on five of the defect's structures and on the perfect cell, with the atoms held. Those are the states that were stable in r²SCAN or might become so, and the hybrid hasn't tested any other charge. The valence-band top is the perfect cell's highest level, moved by r²SCAN's step from its k-point to the true top, and the gap of 4.5 eV is HSE06's by our DFT code.", "As the Fermi level rises through the gap, the defect's charge goes from +5 to +3, then +2, then +1, then 0. (+5/+3) lies 3.29 eV above the valence-band top and 1.25 eV below the conduction-band bottom. It takes more than one electron at once (negative U), and there the charge +4 lies 0.18 eV higher. (+3/+2) lies 3.58 eV above the valence-band top and 0.95 eV below the conduction-band bottom. (+2/+1) lies 3.73 eV above the valence-band top and 0.80 eV below the conduction-band bottom. (+1/0) isn't settled: at a charge of 0, its electron might trap itself in so polar a crystal, and no distortion that would trap it was calculated. It isn't known whether the defect can turn negative.", "Counting from the valence-band top, the study from r²SCAN's energies, in the same gap, has (+5/+3) at 3.37 eV; (+3/+2) at 3.50 eV; (+2/+1) at 3.69 eV; (+1/0) not settled.", "At a charge of +3, it has 6 O at 2.05 to 2.17 Å. At a charge of +2, with one unpaired electron and 65% of the atoms' spin on one Nb, it has 6 O at 2.09 to 2.19 Å. At a charge of +1, it has 6 O at 2.07 to 2.24 Å. At a charge of +5, it has 6 O at 2.01 to 2.20 Å.", "Where Nb has a partly filled d or f shell, its levels are less sure, since its structures and spins are r²SCAN's, and a hybrid too can misplace such a shell. At a charge of +5 the correction for the cell's size is 1.8 eV. It takes the charge as a point, and hasn't been tested here at so high a charge, so what rests on that state is less sure than usual.", "The charge +2 is stable by only 0.07 eV, which is within this method's error, so it may not be stable at all. In such a compound of Nb, HSE06's gap may be too wide as well as too narrow, and the levels' depths err with it."]}, "run_times": {"this_property": ["Our DFT code, r²SCAN single point, 2 runs (36 atoms): 22 s (24 k-points) and 54 s (90 k-points) on 4 vCPUs (Intel Xeon 6975P-C).", "Our DFT code, HSE06 single point (36 atoms, 18 k-points): 1.7 min on 16 vCPUs (AMD EPYC 9R45).", "Our DFT code, r²SCAN single point with band energies (36 atoms, 48 k-points, bands at 4 k-points): 35 s on 4 vCPUs (Intel Xeon 6975P-C).", "Our DFT code, r²SCAN DFPT Γ-point phonons, permittivity and Born charges with their ground state (36 atoms, 24 k-points, further k-points of its own for the field's response): 7 s on one H100 GPU.", "pydefect, finite-size charge corrections, 23 runs: 2 to 3 s each on 4 vCPUs, summing to 50 s.", "Its runs, timed or not, include those on the perfect crystal, and the semilocal search for the defect's structures."]}}